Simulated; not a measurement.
{"formula": "FeRhPdCu", "space_group": "F-43m", "property": "magnetocrystalline anisotropy and orbital moments", "method": {"name": "r²SCAN with spin–orbit coupling, by second variation with a local stand-in for r²SCAN's exchange–correlation kernel in the spins' response", "program": "dft", "known_error": "We haven't tested its orbital moments against measurements."}, "notes": ["Orbital moments are means over a site's atoms, within atomic spheres, in second variation, and positive where parallel to the atom's spin.", "The finest k-mesh has 729 points, with 42 empty bands and a smearing of 0.1 eV.", "The remaining notes are on the crystal's structure and ground state.", "r²SCAN puts the magnetic metals Cr, Fe and Co too low in energy beside many of their compounds, so one that has been made can seem unstable, most of all where that element is among its competing phases.", "r²SCAN can give a metal moments that are too large, or that the real one lacks, and can choose the wrong order."], "caution": "The crystal's structure or ground state is in some doubt; see the notes after the results.", "values": {"anisotropy_constant_MJ_per_m3": null, "spin_magnetisation_T": 0.96, "orbital_moments_μB": {"spins along a": {"Fe": 0.05, "Rh": 0.034, "Pd": 0.021}}}, "structure": {"cell": {"a": 5.959}, "sites": [["Fe", "4a", 0, 0, 0], ["Rh", "4c", 0.25, 0.25, 0.25], ["Pd", "4d", 0.75, 0.75, 0.75], ["Cu", "4b", 0.5, 0.5, 0.5]], "relaxed_in": "r²SCAN", "starting_structure": "a calculated one from the Alexandria database"}, "ground_state": {"method": "r²SCAN", "program": "dft", "energy_above_hull_meV_per_atom": 49, "magnetic_order": "ferromagnetic"}, "notes_on_the_results": {"notes": ["Spin–orbit coupling is added to the collinear state by second variation. In r²SCAN the spin moments within atomic spheres are Fe 3.42, Rh 0.76, Pd 0.34 μB.", "The crystal and its order are cubic, so to second order in the coupling no direction is favoured. The fourth-order constant that is left isn't calculated. In a metal it is usually some hundredths of a MJ/m³, but can be much more where an atom has a large orbital moment.", "The remaining notes are on the crystal's structure and ground state.", "The ground state leaves out spin–orbit coupling, which is strong on Rh, and can change or remove the moments, and with them the order and any gap."]}, "run_times": {"this_property": ["r²SCAN single point with force-theorem magnetic anisotropy (4 atoms, 9×9×9 k-mesh, spin-polarised): 20 s on 4 vCPUs (AMD EPYC)."]}}